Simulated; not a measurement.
{"formula": "Ag2PoBr8", "space_group": "C2/m", "property": "electric field gradients and quadrupole couplings", "method": {"name": "r²SCAN+rVV10", "program": "dft", "known_error": "In our tests on 74 crystals, 83 quadrupole couplings of various elements lay typically 10% from the measured ones, and within 25% four times in five, though small ones can be far off."}, "notes": ["The gradients are for atoms at rest. Vzz is the tensor's principal value of largest size. A coupling is the size of eQVzz/h, for the isotope's tabulated quadrupole moment Q (Stone, IAEA, INDC(NDS)-0833, 2021). A site's number counts its element's sites in the structure's order.", "Spin–orbit coupling is left out, which can move the gradients at and beside Po. In our tests it moved some heavy elements' by next to nothing, and Bi's in Bi₂Se₃ by over half.", "We haven't compared a gradient at Po with measurement, so the known error doesn't cover it.", "The remaining notes are on the crystal's structure and ground state.", "Nearly all the compounds of Po from which the hull is built are copies of like elements' compounds, so a missing competing phase is likelier than usual.", "Without spin–orbit coupling, the gap in r²SCAN+rVV10 of a compound of Pb, Bi or Po can be far wider than the real one, as it is in PbTe and Bi₂Te₃.", "With spin–orbit coupling a gap in r²SCAN+rVV10 is usually too narrow, so it needn't be nearer the real one than the gap without."], "structure": {"cell": {"a": 10.889, "b": 10.382, "c": 7.078, "beta": 113.25}, "sites": [["Ag", "4i", 0.1476, 0, 0.5829], ["Po", "2a", 0, 0, 0], ["Br", "4i", 0.2576, 0, 0.3152], ["Br", "4i", 0.4172, 0, 0.8293], ["Br", "8j", 0.0776, 0.1878, 0.7919]], "relaxed_in": "r²SCAN+rVV10", "starting_structure": "a guess, made by putting other elements into another crystal's structure, with its cell estimated from like compounds, by learned potentials and a fit to DFT's volumes"}, "values": {"sites": {"Ag": {"Vzz_1e21_V_per_m2": 10.7, "asymmetry": 0.43}, "Po": {"Vzz_1e21_V_per_m2": 9.19, "asymmetry": 0.77}, "Br1": {"Vzz_1e21_V_per_m2": -32.0, "asymmetry": 0.74, "Vzz_axis": "along b", "isotope": "79Br", "quadrupole_coupling_size_MHz": 239, "highest_NQR_line_MHz": 130}, "Br2": {"Vzz_1e21_V_per_m2": 99.4, "asymmetry": 0.08, "Vzz_axis": "towards a neighbouring Br", "isotope": "79Br", "quadrupole_coupling_size_MHz": 742, "highest_NQR_line_MHz": 371}, "Br3": {"Vzz_1e21_V_per_m2": 29.6, "asymmetry": 0.71, "Vzz_axis": "towards a neighbouring Po", "isotope": "79Br", "quadrupole_coupling_size_MHz": 221, "highest_NQR_line_MHz": 119}}}, "ground_state": {"method": "r²SCAN+rVV10", "program": "dft", "energy_above_hull_meV_per_atom": 64, "magnetic_order": "none"}, "notes_on_the_results": {"notes": ["By Löwdin's projections, Br1's p orbital along the axis of Vzz holds 1.97 electrons, and the two across it 1.69 each on average; Br2's p orbital along the axis of Vzz holds 1.13 electrons, and the two across it 1.97 each on average; Br3's p orbital along the axis of Vzz holds 1.59 electrons, and the two across it 1.89 each on average. These counts move charge from anions to cations, so they compare only between sites with like neighbours, and to about 0.03 electron. In our tests such counts followed large changes of a gradient, but not always those of about 10%."]}, "run_times": {"this_property": ["r²SCAN+rVV10 single point with electric field gradients (11 atoms, 120 k-points): 20 s on 16 vCPUs (Intel Xeon).", "r²SCAN+rVV10 single point (11 atoms, 120 k-points): 16 s on 16 vCPUs (Intel Xeon).", "Together these used 9.6 vCPU-minutes."]}}